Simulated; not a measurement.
{"formula": "RbMnP", "space_group": "P4/nmm", "property": "magnetic ground state among collinear orders", "method": {"name": "r²SCAN+rVV10", "program": "dft", "known_error": "On insulators without a U in our tests, it told rightly whether a magnet has a net moment or is an antiferromagnet in 124 of 135, missed measured ordered moments by 0.4 μB on average, and gave an order to 9 of 22 that really have none. Its competing phases and elements may have used one too. Put on one zero, their energies agreed within 0.13 meV per atom in nine of ten, but about one magnetic run in fifty ended in another state."}, "notes": ["The moments are spins alone, and a site's is that within a sphere whose radius is about 0.4 of its atom's shortest bond.", "Without a U, the gap in r²SCAN+rVV10 of a compound with moments on an open d shell can be several times too narrow."], "caution": "Some of these results are doubtful; see the notes after them.", "structure": {"origin_choice": 2, "cell": {"a": 4.233, "c": 8.051}, "sites": [["Rb", "2c", 0.25, 0.25, 0.3554], ["Mn", "2a", 0.75, 0.25, 0], ["P", "2c", 0.25, 0.25, 0.8357]], "relaxed_in": "r²SCAN+rVV10", "starting_structure": "a calculated one from the Materials Project"}, "values": {"magnetic_order": "antiferromagnetic", "kind_of_order_is_decided_in_this_method": true, "net_moment_μB_per_formula_unit": 0.0, "site_moments_μB": {"Mn": [3.91, -3.91]}, "list_of_orders": [{"order": "the ground state's order (spins opposed in all of the Mn–Mn pairs at 2.99 Å, none at 4.23 Å and all at 8.05 Å)", "energy_meV_per_magnetic_atom": -486}, {"order": "spins opposed in all of the Mn–Mn pairs at 2.99 Å, none at 4.23 Å and none at 8.05 Å", "energy_meV_per_magnetic_atom": -485}, {"order": "spins opposed in half of the Mn–Mn pairs at 2.99 Å, all at 4.23 Å and all at 8.05 Å", "energy_meV_per_magnetic_atom": -373}, {"order": "spins opposed in half of the Mn–Mn pairs at 2.99 Å, half at 4.23 Å and all at 8.05 Å", "energy_meV_per_magnetic_atom": -306}, {"order": "parallel spins", "energy_meV_per_magnetic_atom": 0}]}, "ground_state": {"method": "r²SCAN+rVV10", "program": "dft", "energy_above_hull_meV_per_atom": 0}, "notes_on_the_results": {"notes": ["By their coarse meshes of k-points, the list's energies can be several meV off.", "The crystal's relaxation moved far from the starting structure.", "The crystal's strongest bonds, judged by their lengths, formed layers before its relaxation, and now form a three-dimensional network.", "Spins are opposed in all of the Mn–Mn pairs at 2.99 Å and in none at 4.23 Å.", "This is the lowest state found from 19 collinear starts. The list's distances and energies, per Mn, are from rougher runs with fewer k-points, on one structure close to the final one. With the two compared states relaxed and with the full k-points, this state lies 488 meV per Mn below parallel spins. The list leaves out further states, from −1.8 up. In the list, the state at 0 is a metal."]}}